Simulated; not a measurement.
{"formula": "CaGeO3", "space_group": "P-1", "property": "Bader charges", "method": {"name": "r²SCAN, with Bader's analysis of the density", "program": "our DFT code", "known_error": "In our tests on over 100 crystals, our DFT code's and VASP's mean charges of an element differed by 0.01 e in the median, and by about 0.3 e at most, in perchlorates, where our DFT code's match a calculation with all the electrons."}, "notes": ["A Bader charge is not an oxidation state: in a salt it's usually smaller, and in an alloy it also counts how the atoms share the space.", "Our own script averages the atoms' charges, and gives any maximum of the density on a bond between two like atoms of a non-metal or metalloid to those atoms.", "The remaining notes are on the crystal's structure and ground state.", "A real form can lie above another if it is made at high pressure or temperature. DFT can also misrank two forms, as r²SCAN puts rutile above anatase, and hcp Co above bcc.", "The gap in r²SCAN is typically 20 to 30% too narrow, by our tests."], "structure": {"cell": {"a": 7.301, "b": 7.543, "c": 8.135, "alpha": 103.48, "beta": 94.7, "gamma": 90.12}, "sites": [["Ca", "2i", 0.0305, 0.2536, 0.0123], ["Ca", "2i", 0.2586, 0.9269, 0.7078], ["Ca", "2i", 0.2614, 0.4261, 0.7085], ["Ge", "2i", 0.222, 0.5558, 0.3223], ["Ge", "2i", 0.225, 0.1063, 0.3184], ["Ge", "2i", 0.4464, 0.7739, 0.0947], ["O", "2i", 0.0259, 0.5736, 0.192], ["O", "2i", 0.0278, 0.0238, 0.1884], ["O", "2i", 0.2252, 0.6373, 0.538], ["O", "2i", 0.2306, 0.1268, 0.5321], ["O", "2i", 0.2589, 0.3197, 0.2707], ["O", "2i", 0.289, 0.7257, 0.9195], ["O", "2i", 0.3167, 0.2291, 0.9039], ["O", "2i", 0.4185, 0.6295, 0.2387], ["O", "2i", 0.421, 0.9971, 0.2261]], "relaxed_in": "r²SCAN", "starting_structure": "a measured one from the Crystallography Open Database"}, "values": {"mean_charges_e": {"Ca": 1.64, "Ge": 2.45, "O": -1.36}, "mean_basin_volumes_Å3": {"Ca": 12.3, "Ge": 8.3, "O": 17.2}}, "ground_state": {"method": "r²SCAN", "program": "our DFT code", "energy_above_hull_meV_per_atom": 12, "magnetic_order": "none"}, "notes_on_the_results": {"notes": ["The remaining notes are on the crystal's structure and ground state.", "The crystal lies 12 meV per atom above another structure of this formula, one from the Materials Project in space group I4_1/a."]}, "run_times": {"this_property": ["Our DFT code, r²SCAN single point with Bader charges (30 atoms, 96 k-points): 28 s on 16 vCPUs (Intel Xeon)."]}}